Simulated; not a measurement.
{"step": "the N vacancy + H₂ → 2 H on its cations, in a cell of charge +1", "site": "a vacancy of N", "place": "1.0 Å into the Al₀.₂₅Ga₀.₇₅N from interface 1, the Ga face, (0001), of GaN under Al₀.₂₅Ga₀.₇₅N", "stack": "Al₀.₂₅Ga₀.₇₅N on GaN(0001)", "series": ["the reactions of one N vacancy (at N161, a vacancy of N) in a stack of Al₀.₂₅Ga₀.₇₅N on GaN(0001), by the reagent", "the step the N vacancy + H₂ → 2 H on its cations, in a cell of charge +1, at the N vacancy of Al₀.₂₅Ga₀.₇₅N in a stack of Al₀.₂₅Ga₀.₇₅N on GaN(0001), by its depth at interface 1, the Ga face, (0001), of GaN under Al₀.₂₅Ga₀.₇₅N"], "model": "The clean cell has 320 atoms and is 12.7 × 11.0 Å in the plane. It repeats 13 Å of GaN and 13 Å of Al₀.₂₅Ga₀.₇₅N, with no vacuum. The cell is a coherent (0001) superlattice of 13 Å of GaN and 13 Å of Al₀.₂₅Ga₀.₇₅N, with GaN's r²SCAN lattice constant in the plane (a = 3.184 Å). The Al₀.₂₅Ga₀.₇₅N is stretched by 0.7%. An alloy is ordered, so that each site's four neighbours have their sublattice's mean composition, and its band edges differ somewhat from a random one's. The stack has no carriers to screen its interfaces' polarisation charges, so each layer has a field, and there is no electron gas. It was built from the ideal lattices, and r²SCAN relaxed its atoms and its period.", "method": "Plane-wave PAW DFT in our DFT code, with waves that fade out about a cutoff of 510 eV and end at 561, the one k-point (¼, ¼, ¼) and 0.01 eV of Gaussian smearing. A model of springs sketched routes for this step, with its possible partners and the sides from which they meet. A learned potential followed those, and proposed 4 routes. The meta-GGA r²SCAN took a single point at each one's top, and relaxed the ends of each, with all atoms free in a fixed lattice. It ran a climbing-image nudged elastic band of five inner images on 4 of them, and the one with about the lowest top is given, with a preference for the named bonds and for low ends. The screened hybrid HSE06 then relaxed that route's ends and band again. The values in the double range-separated hybrid HISS are single points on HSE06's structures. A charge's periodic images are removed by this study's own solution of Komsa and Pasquarello's model for layered dielectrics. A band edge is the bulk's in the same functional, lined up by the potential in its layer. Every functional's start, top and end were solved with a search for lower electronic states. This is one step at one site of one model, and another mechanism can be lower. The energies have no vibrations, tunnelling or temperature.", "known_errors": "Against 10 measured activation energies of H₂'s reaction with dangling bonds and of the H's loss, with zero-point terms, HSE06 was 0.35 eV off on average (16% of their size). That missed our marks, but beat predicting no change between like cases. The others' mean misses were: HISS 0.36 eV (17%), r²SCAN 0.39 eV (18%). At the Si and Ge of a channel, its barriers counted from H₂ in the gas were on average 0.33 eV too low (21%), and its energies to free an H atom 0.48 eV too high (18%). Some of the measured barriers count from H₂ dissolved in the oxide, which could move that first error by 0.1 eV (6%) either way. Those are all in Si, SiGe, SiC or SiO₂, and no other material's, passivant's or step's energy was checked. In 162 cases drawn at random, a wider search from another seed found a top over 0.1 eV lower in r²SCAN for 11, by up to 1.05 eV (65% of its barrier). In 124 cases, VASP's r²SCAN barrier on the same structures differed by 0.01 eV on average (0.9%).", "conventions": "The reaction energy is the end's less the start's. Each is this route's own local minimum, with the reactants or the products side by side, and their lowest form can lie well under it. Atoms keep their numbers in the clean stack, but for added ones and the site's own H, which follow those, and z runs across the layers. Each near atom is given in one periodic image, so a bond may cross the cell's edge. An IAO charge is an atom's charge in our DFT code's intrinsic atomic orbitals. This thin cell's gap is wider than the bulk's, so it can hold a carrier on atoms that it would leave in a thick layer.", "bonds_in_HSE06": {"broken": ["H321–H322"], "formed": ["Ga145–H321", "Ga181–H322", "Ga185–H322", "Ga189–H321"]}, "barrier_eV": {"HSE06": 0.18, "HISS": 0.18, "r²SCAN": 0.12}, "reverse_barrier_eV": {"HSE06": 1.94, "HISS": 2.18, "r²SCAN": 1.95}, "reaction_energy_eV": {"HSE06": -1.77, "HISS": -2.0, "r²SCAN": -1.83}, "agreement_of_the_functionals": {"spread_of_the_barrier": "0.06 eV, or 33% of HSE06's barrier", "all_give_the_reaction_energy_one_sign": true}, "paths": {"HSE06": {"distance_along_it_angstrom": [0.0, 0.46, 1.01, 1.64, 2.23, 2.79, 3.35], "uncorrected_energy_eV": [0.0, 0.05, 0.17, -0.66, -1.35, -1.66, -1.77], "lengths_angstrom": {"Ga145–H321": [2.06, 1.89, 1.7, 1.59, 1.64, 1.71, 1.73], "Ga181–H322": [2.93, 2.64, 2.27, 1.82, 1.63, 1.67, 1.71], "Ga185–H321": [2.55, 2.51, 2.46, 2.44, 2.33, 2.51, 2.77], "Ga185–H322": [2.17, 2.15, 2.09, 2.05, 2.04, 1.81, 1.7], "Ga189–H321": [2.55, 2.48, 2.41, 2.38, 2.13, 1.79, 1.71], "H321–H322": [0.77, 0.79, 0.93, 1.54, 1.8, 1.84, 1.84]}}, "r²SCAN": {"distance_along_it_angstrom": [0.0, 0.46, 0.9, 1.47, 2.11, 2.62, 3.23], "uncorrected_energy_eV": [0.0, 0.05, 0.12, -0.51, -1.36, -1.68, -1.84], "lengths_angstrom": {"Ga145–H321": [2.02, 1.85, 1.69, 1.58, 1.61, 1.69, 1.72], "Ga181–H322": [2.88, 2.59, 2.3, 1.89, 1.63, 1.66, 1.71], "Ga185–H321": [2.54, 2.49, 2.45, 2.44, 2.33, 2.48, 2.77], "Ga185–H322": [2.15, 2.13, 2.09, 2.02, 2.0, 1.81, 1.7], "Ga189–H321": [2.54, 2.47, 2.42, 2.39, 2.15, 1.81, 1.7], "H321–H322": [0.77, 0.81, 0.92, 1.44, 1.78, 1.84, 1.85]}}}, "hydrogen's_vibrations_in_r²SCAN": {"moving_atoms_with_all_others_held": ["H321", "H322"], "harmonic_modes_per_cm": {"start": [516, 743, 827, 899, 1063, 3628], "top": ["448i", 673, 963, 1070, 1434, 1962], "end": [592, 725, 832, 1309, 1553, 1619]}, "zero_point_energy_to_add_eV": {"barrier": {"H": -0.098, "D": -0.069}, "reverse_barrier": {"H": -0.033, "D": -0.023}, "reaction_energy": {"H": -0.065, "D": -0.046}}}, "rates": {"about": "Estimates as (kT/h) exp(−barrier/kT), with any zero-point term above, and with no entropy or tunnelling. They are for atoms that already lie as at that end, so the supply of a reactant isn't in them. A barrier under 0.15 eV has none, nor has a path with no top between its ends, or an end that is held or that lies over a dip. The isotope ratio is from the harmonic partition functions of the modes above. An error of 0.1 eV is a factor of 18 at 125 °C, and of 6 at 400 °C.", "reverse at 125 °C": {"log10_per_second": {"HSE06": -11.2, "HISS": -14.3, "r²SCAN": -11.3}, "spread_in_decades": 3.1, "rate_over_that_with_D_for_every_moving_H": 1.5}, "reverse at 400 °C": {"log10_per_second": {"HSE06": -1.1, "HISS": -2.9, "r²SCAN": -1.2}, "spread_in_decades": 1.8, "rate_over_that_with_D_for_every_moving_H": 1.4}}, "electrons_in_HSE06": {"gap of GaN, eV": 3.21, "start": {"iao_charges": {"H321": 0.01, "H322": 0.04, "Ga189": 0.7, "Ga185": 0.7, "Ga181": 0.55, "Ga145": 0.86}, "localised orbitals over the valence edge of GaN": [{"eV": 0.36, "spin": "both", "filling": 1.0, "largest_shares": {"Ga181": 0.17, "H322": 0.11, "Ga185": 0.08, "Ga189": 0.08}}, {"eV": 3.6, "spin": "both", "filling": 0.0, "largest_shares": {"Ga185": 0.16, "Ga189": 0.11, "H322": 0.08, "Ga181": 0.06}}]}, "top": {"iao_charges": {"H321": -0.11, "H322": 0.05, "Ga189": 0.78, "Ga185": 0.74, "Ga181": 0.55, "Ga145": 0.82}, "localised orbitals over the valence edge of GaN": [{"eV": 0.77, "spin": "both", "filling": 1.0, "largest_shares": {"H321": 0.15, "H322": 0.15, "Ga181": 0.14, "Ga185": 0.05}}, {"eV": 3.51, "spin": "both", "filling": 0.0, "largest_shares": {"H322": 0.14, "Ga185": 0.14, "Ga189": 0.13, "N168": 0.06}}]}, "end": {"iao_charges": {"H321": -0.18, "H322": -0.18, "Ga189": 0.79, "Ga185": 0.8, "Ga181": 0.8, "Ga145": 0.81}, "localised orbitals over the valence edge of GaN": [{"eV": 3.84, "spin": "both", "filling": 0.0, "largest_shares": {"H321": 0.11, "Ga189": 0.11, "Ga145": 0.1, "H322": 0.06}}]}}, "ends_in_HSE06": {"start": [{"atom": "H321", "bonds_angstrom": {"H322": 0.77}}, {"atom": "H322", "bonds_angstrom": {"H321": 0.77}}, {"atom": "Ga189", "bonds_angstrom": {"N205": 1.91, "N168": 1.926, "N170": 1.956}, "bond_angles_degrees": [111.3, 111.6, 114.5]}, {"atom": "Ga185", "bonds_angstrom": {"N201": 1.912, "N165": 1.928, "N174": 1.96}, "bond_angles_degrees": [110.9, 111.3, 114.4]}, {"atom": "Ga181", "bonds_angstrom": {"N197": 1.966, "N169": 1.99, "N176": 1.991}, "bond_angles_degrees": [106.8, 107.0, 107.1]}, {"atom": "Ga145", "bonds_angstrom": {"N133": 1.876, "N137": 1.894, "N141": 1.895}, "bond_angles_degrees": [117.9, 118.0, 120.1]}], "end": [{"atom": "H321", "bonds_angstrom": {"Ga189": 1.706, "Ga145": 1.73}, "bond_angles_degrees": [150.3]}, {"atom": "H322", "bonds_angstrom": {"Ga185": 1.705, "Ga181": 1.713}, "bond_angles_degrees": [157.1]}, {"atom": "Ga189", "bonds_angstrom": {"H321": 1.706, "N170": 1.914, "N168": 1.916, "N205": 1.941}, "bond_angles_degrees": [95.7, 96.4, 111.1, 111.3, 118.3, 123.1]}, {"atom": "Ga185", "bonds_angstrom": {"H322": 1.705, "N201": 1.915, "N165": 1.916, "N174": 1.939}, "bond_angles_degrees": [93.3, 93.5, 110.9, 114.7, 116.3, 126.3]}, {"atom": "Ga181", "bonds_angstrom": {"H322": 1.713, "N169": 1.913, "N197": 1.914, "N176": 1.94}, "bond_angles_degrees": [92.9, 93.5, 110.9, 114.8, 116.2, 126.7]}, {"atom": "Ga145", "bonds_angstrom": {"H321": 1.73, "N141": 1.905, "N133": 1.915, "N137": 1.917}, "bond_angles_degrees": [86.5, 110.1, 112.0, 113.3, 116.5, 116.7]}]}, "near_atoms_in_HSE06_angstrom": {"start": {"H322": [-0.55, -0.31, -0.34], "H321": [-1.1, -0.63, -0.77], "Ga185": [0.31, -1.75, 1.04], "Ga145": [0.26, 0.15, -2.11], "Ga189": [-1.37, 1.14, 1.04], "Ga181": [1.74, 1.0, 0.95], "N174": [-1.32, -2.58, 0.34], "N170": [-2.9, 0.14, 0.34], "N137": [0.29, -1.73, -2.35], "N141": [-1.36, 1.11, -2.35], "N133": [1.88, 1.08, -2.31], "N168": [-1.3, 2.93, 0.31], "N165": [1.89, -2.59, 0.31], "Ga158": [-1.32, -2.62, -1.65], "Ga154": [-2.93, 0.17, -1.65], "N205": [-1.31, 1.06, 2.95], "N201": [0.27, -1.66, 2.95], "N176": [1.8, 2.89, 0.32], "N169": [3.41, 0.11, 0.32], "Al178": [-2.91, -1.68, 0.94], "Al209": [0.27, 0.15, 3.53], "Ga152": [-1.33, 2.93, -1.66], "N197": [1.82, 1.05, 2.91], "Al177": [3.45, -1.69, 0.93], "N130": [-2.9, -1.68, -2.28], "Ga121": [0.27, -1.74, -4.32], "Ga125": [-1.37, 1.1, -4.32], "Ga216": [-1.32, 2.94, 3.53], "Ga213": [1.88, -2.62, 3.53], "Ga117": [1.89, 1.09, -4.3], "N97": [0.26, 0.15, -4.85], "Ga191": [1.86, -4.47, 0.94], "Ga217": [3.44, 0.14, 3.51], "Ga190": [5.02, 1.07, 0.94]}, "top, those over 0.1 Å from the start": {"H322": [0.0, 0.0, 0.0], "H321": [-0.6, -0.29, -0.65]}, "end, those over 0.1 Å from the start": {"H322": [0.96, -0.26, 0.84], "H321": [-0.34, 0.53, -0.21], "Ga185": [0.36, -1.84, 1.04], "Ga145": [0.16, 0.21, -1.84], "Ga189": [-1.47, 1.16, 0.89], "Ga181": [2.03, 1.06, 1.04], "N137": [0.26, -1.66, -2.25], "N205": [-1.26, 1.03, 2.82], "N169": [3.51, 0.09, 0.32]}}, "other_routes_in_r²SCAN": ["Its top lies 0.06 eV over the given one's.", "Its top lies 0.01 eV over the given one's.", "Its top lies 0.00 eV over the given one's."], "run_times": ["r²SCAN relaxation in our DFT code (320 atoms): 90 s on 16 vCPUs (AMD EPYC).", "r²SCAN single point with a search for lower states in our DFT code, 4 runs (320 to 321 atoms): 120 to 996 s each on 32 vCPUs (AMD EPYC, Intel Xeon).", "sketches of the reaction's routes from a model of springs: 5 s on 2 vCPUs (AMD EPYC).", "searches for saddles and their ends with a learned potential, and not DFT (321 atoms): 25 s on one shared H100.", "r²SCAN single point in our DFT code, 4 runs (321 atoms): 85 to 144 s each on 16 vCPUs (AMD EPYC, Intel Xeon).", "r²SCAN relaxation of a reaction's end in our DFT code, 9 runs (321 atoms): 86 to 408 s each on 16 vCPUs (AMD EPYC 9755, AMD EPYC 9R45, Intel Xeon).", "r²SCAN elastic band in our DFT code, 4 runs (321 atoms): 534 to 1,155 s each on 32 vCPUs (AMD EPYC, Intel Xeon).", "HSE06 relaxation in our DFT code (320 atoms): 226 s on 32 vCPUs (AMD EPYC).", "HSE06 single point with a search for lower states in our DFT code (320 atoms): 52 s on one H200.", "HSE06 relaxation of a reaction's end in our DFT code, 2 runs (321 atoms): 336 to 418 s each on 32 vCPUs (Intel Xeon).", "HSE06 elastic band in our DFT code (321 atoms): 144 s on one H100.", "HSE06 single point with a search for lower states in our DFT code, 3 runs (321 atoms): 53 to 56 s each on one H100.", "HISS single point with a search for lower states in our DFT code, 3 runs (321 atoms): 67 to 68 s each on one H100.", "HISS single point with a search for lower states in our DFT code (320 atoms): 78 s on one H200.", "r²SCAN displacements of hydrogen in our DFT code, 3 runs (321 atoms): 731 to 3,007 s each on 16 vCPUs (AMD EPYC, AMD EPYC 9755, Intel Xeon)."]}